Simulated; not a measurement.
{"formula": "BaAs2", "space_group": "Pc", "property": "electric field gradients and quadrupole couplings", "method": {"name": "r²SCAN+rVV10", "program": "dft", "known_error": "In our tests on 74 crystals, 83 quadrupole couplings of various elements lay typically 10% from the measured ones, and within 25% four times in five, though small ones can be far off."}, "notes": ["The gradients are for atoms at rest. Vzz is the tensor's principal value of largest size. A coupling is the size of eQVzz/h, for the isotope's tabulated quadrupole moment Q (Stone, IAEA, INDC(NDS)-0833, 2021). A site's number counts its element's sites in the structure's order."], "caution": "The crystal's structure or ground state is in some doubt; see the notes after the results.", "values": {"sites": {"Ba1": {"Vzz_1e21_V_per_m2": 6.69, "asymmetry": 0.62, "isotope": "137Ba", "quadrupole_coupling_size_MHz": 38.2, "highest_NQR_line_MHz": 20.3}, "Ba2": {"Vzz_1e21_V_per_m2": 2.15, "asymmetry": 0.61, "isotope": "137Ba", "quadrupole_coupling_size_MHz": 12.3, "highest_NQR_line_MHz": 6.51}, "Ba3": {"Vzz_1e21_V_per_m2": 5.77, "asymmetry": 0.67, "isotope": "137Ba", "quadrupole_coupling_size_MHz": 32.9, "highest_NQR_line_MHz": 17.6}, "As1": {"Vzz_1e21_V_per_m2": -22.5, "asymmetry": 0.8, "Vzz_axis": "at 90° to its shortest bond (to As)", "isotope": "75As", "quadrupole_coupling_size_MHz": 169, "highest_NQR_line_MHz": 93.1}, "As2": {"Vzz_1e21_V_per_m2": -28.4, "asymmetry": 0.48, "Vzz_axis": "at 87° to its shortest bond (to As)", "isotope": "75As", "quadrupole_coupling_size_MHz": 213, "highest_NQR_line_MHz": 111}, "As3": {"Vzz_1e21_V_per_m2": -29.1, "asymmetry": 0.63, "Vzz_axis": "at 89° to its shortest bond (to As)", "isotope": "75As", "quadrupole_coupling_size_MHz": 219, "highest_NQR_line_MHz": 116}, "As4": {"Vzz_1e21_V_per_m2": -28.5, "asymmetry": 0.48, "Vzz_axis": "at 88° to its shortest bond (to As)", "isotope": "75As", "quadrupole_coupling_size_MHz": 214, "highest_NQR_line_MHz": 111}, "As5": {"Vzz_1e21_V_per_m2": -26.6, "asymmetry": 0.5, "Vzz_axis": "at 86° to its shortest bond (to As)", "isotope": "75As", "quadrupole_coupling_size_MHz": 200, "highest_NQR_line_MHz": 104}, "As6": {"Vzz_1e21_V_per_m2": -26.3, "asymmetry": 0.52, "Vzz_axis": "at 82° to its shortest bond (to As)", "isotope": "75As", "quadrupole_coupling_size_MHz": 197, "highest_NQR_line_MHz": 103}}}, "structure": {"cell": {"a": 6.58, "b": 12.606, "c": 8.099, "beta": 127.96}, "sites": [["Ba", "2a", 0, 0.0771, 0], ["Ba", "2a", 0.2791, 0.2741, 0.5697], ["Ba", "2a", 0.5516, 0.4163, 0.2027], ["As", "2a", 0.1051, 0.4885, 0.2394], ["As", "2a", 0.4305, 0.0777, 0.9055], ["As", "2a", 0.5727, 0.1083, 0.4622], ["As", "2a", 0.7189, 0.155, 0.2526], ["As", "2a", 0.8529, 0.3439, 1.0026], ["As", "2a", 0.898, 0.3467, 0.7138]], "relaxed_in": "r²SCAN+rVV10", "starting_structure": "a measured one from the Crystallography Open Database"}, "ground_state": {"method": "r²SCAN+rVV10", "program": "dft", "energy_above_hull_meV_per_atom": 0, "magnetic_order": "none"}, "notes_on_the_results": {"notes": ["By Löwdin's projections, As2's p orbital along the axis of Vzz holds 1.50 electrons, and the two across it 1.03 each on average; As3's p orbital along the axis of Vzz holds 1.50 electrons, and the two across it 1.02 each on average; As4's p orbital along the axis of Vzz holds 1.50 electrons, and the two across it 1.02 each on average. These counts move charge from anions to cations, so they compare only between sites with like neighbours, and to about 0.03 electron. In our tests such counts followed large changes of a gradient, but not always those of about 10%.", "The remaining notes are on the crystal's structure and ground state.", "At its size, the gap in r²SCAN+rVV10 is typically 20 to 40% too narrow, by our tests, and can be under half the real one."]}, "run_times": {"this_property": ["r²SCAN+rVV10 single point with electric field gradients (18 atoms, 80 k-points): 24 s on 16 vCPUs (AMD EPYC).", "r²SCAN+rVV10 single point (18 atoms, 80 k-points): 43 s on 16 vCPUs (AMD EPYC).", "Together these used 18 vCPU-minutes."]}}